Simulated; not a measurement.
{"formula": "C7H12AlBCl6N2", "space_group": "P2_1", "property": "spin–orbit splittings at the band edges", "method": {"name": "r²SCAN with spin–orbit coupling", "program": "dft", "known_error": "In our tests on 11 semiconductors with no atom heavier than tellurium, r²SCAN's split-off energies were typically 5% under the measured ones (in Carrier and Wei, arXiv:cond-mat/0403409), while its gaps are usually too narrow, and its spin splittings have had only one test against measurement (Sakano et al., arXiv:1205.3005)."}, "notes": ["The bands, and so the gap, were made self-consistent with spin–orbit coupling, with no atom moved.", "Coordinates of k are in the reciprocal axes of the conventional cell.", "The remaining notes are on the crystal's structure and ground state.", "In a crystal of molecules, the gap in r²SCAN+rVV10 was typically 35 to 45% narrower than by G₀W₀ in our tests."], "values": {"r²SCAN_gap_without_the_coupling_eV": 3.21, "r²SCAN_gap_with_the_coupling_eV": 3.21, "valence_top_at": "near k = (0.42, 0, 0.33)", "conduction_bottom_at": "near k = (0.5, 0, −0.17)", "valence_spin_splitting_meV": 3, "valence_spin_splitting_coefficient_α_eV_Å": "under 0.05", "conduction_spin_splitting_meV": 0, "conduction_spin_splitting_coefficient_α_eV_Å": "under 0.05"}, "structure": {"cell": {"a": 8.252, "b": 10.398, "c": 8.865, "beta": 94.61}, "sites": [["N", "2a", 0.0807, 0, 0.2503], ["N", "2a", 0.2461, 0.9935, 0.0724], ["H", "2a", 0.0159, 0.5173, 0.5419], ["H", "2a", 0.0983, 0.6253, 0.6817], ["H", "2a", 0.1178, 0.8123, 0.4748], ["H", "2a", 0.1551, 0.4598, 0.6897], ["H", "2a", 0.2415, 0.9418, 0.5452], ["H", "2a", 0.2376, -0.0067, 0.8354], ["H", "2a", 0.331, 0.8055, 0.4674], ["H", "2a", 0.3642, 0.1133, 0.9264], ["H", "2a", 0.4261, 0.9495, 0.93], ["H", "2a", 0.4254, 0.4358, 0.7973], ["H", "2a", 0.4967, 0.7979, 0.2874], ["H", "2a", 0.4913, 0.8091, 0.0883], ["Al", "2a", 0.2795, 0.3408, 0.3458], ["B", "2a", 0.0215, 0.6188, 0.9977], ["C", "2a", 0.0567, 0.5274, 0.6609], ["C", "2a", 0.0996, 0.0401, 0.1068], ["C", "2a", 0.2118, 0.9289, 0.3046], ["C", "2a", 0.2259, 0.869, 0.4563], ["C", "2a", 0.3169, 0.9248, 0.1914], ["C", "2a", 0.3232, 0.0141, 0.9319], ["C", "2a", 0.4782, 0.8633, 0.1919], ["Cl", "2a", 0.0443, 0.2095, 0.8534], ["Cl", "2a", 0.0473, 0.3646, 0.2178], ["Cl", "2a", 0.2301, 0.618, 0.9738], ["Cl", "2a", 0.2354, 0.2203, 0.5345], ["Cl", "2a", 0.3742, 0.5233, 0.4191], ["Cl", "2a", 0.4487, 0.2449, 0.2128]], "relaxed_in": "r²SCAN+rVV10", "starting_structure": "a measured one from the Crystallography Open Database"}, "ground_state": {"method": "r²SCAN+rVV10", "program": "dft", "energy_above_hull_meV_per_atom": 128, "magnetic_order": "none"}, "notes_on_the_results": {"notes": ["Without the coupling, neither edge is a threefold level that lies clear of the other bands, so no split-off energy is given.", "Spins at the valence edge: the band's two branches lie 3.3 meV apart. The edge lies 0.139 Å⁻¹ from the zone-boundary point k = (0.5, 0, −0.5), where time reversal makes them meet, and under 1 meV higher than the band there. Near that point they have no splitting that is linear in k, or one with a coefficient under 0.05 eV Å. The fit gives about 0.019, which is too small to be resolved here.", "Spins at the conduction edge: the band's two branches lie within 1 meV of each other. Near the zone-boundary point k = (0.5, 0, 0) they have no splitting that is linear in k, or one with a coefficient under 0.05 eV Å."]}, "run_times": {"this_property": ["r²SCAN single point, 2 runs (58 atoms): 24 s (16 k-points) and 61 s (60 k-points) on 16 vCPUs (Intel Xeon).", "r²SCAN single point with band energies, 2 runs (58 atoms, 16 k-points): 46 s (bands at 35 k-points) and 2.0 min (bands at 61 k-points) on 16 vCPUs (Intel Xeon).", "r²SCAN+SOC single point with band energies (58 atoms, 16 k-points, with a search for the band edges over many further k-points): 4.1 min on 16 vCPUs (Intel Xeon).", "Together these used 2.2 vCPU-hours."]}}